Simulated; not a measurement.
{"formula": "Rb3Ca2USe6", "space_group": "C2/m", "property": "relaxed structure and formation energy", "method": {"name": "r²SCAN+rVV10", "program": "dft", "known_error": "On compounds of Pa to Cm in our tests, with or without rVV10, it missed over 50 measured formation enthalpies by 0.07 to 0.08 eV per atom and 147 volumes by 2.2% on average. Its competing phases and elements may have used any of our builds. Put on one zero, their energies agreed within 0.13 meV per atom in nine of ten, but about one magnetic run in fifty ended in another state."}, "notes": ["A learned potential took the relaxation's first steps, and DFT finished it. No distortion of lower symmetry was looked for, except any that an order of spins or orbitals brings, so the crystal may be unstable against one.", "The values with spin–orbit coupling rest on a further run, with no atom moved and the spins started along c. All the others leave it out. With Pa to Cm we haven't tested the coupling's effect on the formation energy against measurement, and it can differ much between functionals and between programs.", "The hull is built from a list of measured and predicted phases of these elements, in the same method. Most of those were relaxed by a learned potential and then loosely by DFT, which in a few left the potential's cell as it was.", "In our tests the cohesive energies of Th to Cm missed by up to 1 eV per atom.", "A label such as Rb1 counts that element's sites, in the structure's order.", "The formation energy is relative to bcc Rb, fcc Ca, α-U and trigonal Se.", "Our list of phases has no other structure of this formula, so none was compared.", "A partly filled 5f shell has several states in r²SCAN, and a calculation can end in one that is up to 0.1 eV per atom above the lowest, with another gap and another ranking of the magnetic orders.", "The moments on uranium are the spins alone, without the orbital moment, which opposes the spin and is usually as large or larger. The real moments on uranium, and their order, may be quite different, or they may vanish.", "Uranium has no stable isotope, so this crystal is radioactive.", "Its gap is called direct or indirect in the zone of the magnetic cell, which is twice as large as the crystal's primitive cell and folds its bands. r²SCAN puts the filled 5f levels of uranium too high and the empty ones too low, so the real gap may be much wider than r²SCAN's.", "With spin–orbit coupling a gap in r²SCAN+rVV10 is usually too narrow, so it needn't be nearer the real one than the gap without.", "r²SCAN+rVV10 can choose the wrong magnetic order, or give one to a crystal that really has none."], "caution": "Some of these results are doubtful; see the notes after them.", "structure": {"cell": {"a": 7.368, "b": 12.751, "c": 8.228, "beta": 107.3}, "sites": [["Rb", "2a", 0, 0, 0], ["Rb", "4g", 0, 0.3266, 0], ["Ca", "4h", 0, 0.166, 0.5], ["U", "2d", 0, 0.5, 0.5], ["Se", "4i", 0.2543, 0, 0.6995], ["Se", "8j", 0.2223, 0.3432, 0.6967]], "relaxed_in": "r²SCAN+rVV10", "before_relaxation": {"source": "a calculated one from the Alexandria database", "space_group": "C2/m", "cell": {"a": 7.465, "b": 12.923, "c": 8.33, "beta": 107.37}, "sites": [["Rb", "2a", 0, 0, 0], ["Rb", "4g", 0, 0.3279, 0], ["Ca", "4h", 0, 0.1661, 0.5], ["U", "2d", 0, 0.5, 0.5], ["Se", "4i", 0.255, 0, 0.6964], ["Se", "8j", 0.2208, 0.3441, 0.6948]]}}, "values": {"formation_energy_eV_per_atom": -1.795, "energy_above_hull_meV_per_atom": 0, "cohesive_energy_eV_per_atom": 4.22, "band_gap_eV": 1.44, "gap_is_direct": true, "least_direct_gap_eV": 1.44, "density_g_per_cm3": 4.72, "volume_Å3_per_atom": 30.75, "magnetic_order": "antiferromagnetic", "kind_of_order_is_decided_in_this_method": true, "net_moment_μB_per_formula_unit": 0.0, "formation_energy_with_spin_orbit_eV_per_atom": -1.804, "band_gap_with_spin_orbit_eV": 1.22, "dimensions_of_bonding": 3, "is_polar": false, "nearest_neighbours_Å": {"U–Se": 2.78, "Ca–Se": 2.96, "Rb–Se": 3.37}, "neighbours": {"Rb1": "6 Se (4 at 3.37 and 2 at 3.52 Å) [RbSe₆ octahedron, angles 73 to 107°]", "Rb2": "6 Se (2 at 3.37, 2 at 3.41 and 2 at 3.47 Å) [RbSe₆ octahedron, angles 72 to 105°]", "Ca": "6 Se (2 at 2.96, 2 at 2.97 and 2 at 2.98 Å) [CaSe₆ octahedron, angles 81 to 95°]", "U": "6 Se at 2.78 Å [USe₆ octahedron]", "Se1": "1 U at 2.78 Å, 2 Ca at 2.98 Å and 3 Rb (2 at 3.41 and 1 at 3.52 Å)", "Se2": "1 U at 2.78 Å, 2 Ca at 2.96 and 2.97 Å and 3 Rb (2 at 3.37 and 1 at 3.47 Å)"}, "lowest_mixture_of_other_formulas": [{"formula": "Rb3USe4", "space_group": "P2/c", "share_of_atoms": 0.667, "formation_energy_eV_per_atom": -1.481, "structure_is_from": "Alexandria"}, {"formula": "CaSe", "space_group": "Fm-3m", "share_of_atoms": 0.333, "formation_energy_eV_per_atom": -2.337, "structure_is_from": "the Materials Project"}], "energy_above_that_mixture_meV_per_atom": -29}, "notes_on_the_results": {"notes": ["Through its 6 Se, Ca shares edges with 3 Ca and 3 U. Through its 6 Se, U shares edges with 6 Ca. That count leaves out Rb.", "The relaxed crystal is itself among the listed phases, one from Alexandria.", "The spins lie 7.4 Å or more apart and hardly couple, so they would be paramagnetic at all but the lowest temperatures.", "Its band edges weren't searched for again with spin–orbit coupling, so its gap with that may be too wide."]}, "run_times": {"relaxation_and_ground_state": ["The learned potential PET-OMat, first guess at the structure, which DFT may not use (12 atoms): 8 s on 4 vCPUs (AMD EPYC).", "r²SCAN+rVV10 single point, 7 runs (12 atoms): from 18 s (3×3×3 k-mesh, light settings) to 40 s (3×3×3 k-mesh, spin-polarised) on 4 vCPUs (Intel Xeon), summing to 3.2 min.", "r²SCAN+rVV10 single point, 8 runs (spin-polarised): from 14 s (24 atoms, 12 k-points, light settings) to 95 s (24 atoms, 72 k-points) on 16 vCPUs, summing to 4.0 min.", "r²SCAN+rVV10 relaxation (12 atoms, 3×3×3 k-mesh, spin-polarised, 6 steps): 2.3 min on 16 vCPUs (Intel Xeon).", "r²SCAN+rVV10 single point with band energies, 4 runs (24 atoms, spin-polarised): from 27 s (12 k-points, bands at 14 k-points) to 3.6 min (72 k-points, bands at 38 k-points) on 16 vCPUs (Intel Xeon), summing to 8.7 min.", "r²SCAN+rVV10+SOC single point with band energies (24 atoms, 12 k-points, bands at 14 k-points): 84 s on 16 vCPUs (Intel Xeon).", "Together these used 4.6 vCPU-hours."]}}